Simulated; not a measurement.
{"formula": "MnNiCuIn", "space_group": "F-43m", "property": "magnetic moments under pressure", "method": {"name": "r²SCAN, from cells of slightly less and more volume with the shape and atoms relaxed, at 0 K", "program": "dft", "known_error": "In our tests of r²SCAN on three strongly magnetic metals, the net moment's fall with pressure was within 12% of the measured one in two of them, but three times too small in YFe₂, and in 29 crystals whose d ln m/d ln V was 1 or more, another meta-GGA found no magnetic order in half, and typically differed by a factor of two in the rest."}, "notes": ["The remaining notes are on the crystal's structure and ground state.", "r²SCAN can give a metal moments that are too large, or that the real one lacks, and can choose the wrong order."], "values": {"log_moment_slope_with_log_volume": 0.38, "hydrostatic_bulk_modulus_GPa": 127}, "structure": {"cell": {"a": 6.093}, "sites": [["Mn", "4a", 0, 0, 0], ["Ni", "4c", 0.25, 0.25, 0.25], ["Cu", "4d", 0.75, 0.75, 0.75], ["In", "4b", 0.5, 0.5, 0.5]], "relaxed_in": "r²SCAN", "starting_structure": "a calculated one from the Open Quantum Materials Database"}, "ground_state": {"method": "r²SCAN", "program": "dft", "energy_above_hull_meV_per_atom": 55, "magnetic_order": "ferromagnetic"}, "notes_on_the_results": {"notes": ["With 2% less and more volume (steps of 0.02 in ln V), and the shape and atoms relaxed, in the same magnetic order, the pressure changes by +2.67 and −2.42 GPa, which is a bulk modulus of 127 GPa.", "The integral of the spin density's size, which is 1.19 μB per atom, changes by −0.76% when squeezed and by +0.74% when stretched, so d ln m/d ln V is 0.38. The net moment changes by −0.034 and +0.034 μB per formula unit."]}, "run_times": {"this_property": ["r²SCAN relaxation in a fixed cell, 3 runs (4 atoms, 16×16×16 k-mesh, spin-polarised, 1 step): 7 to 12 s each on 16 vCPUs, summing to 28 s."]}}